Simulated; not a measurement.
{"formula": "Hf3Ag2In3", "space_group": "Immm", "property": "Bader charges", "method": {"name": "r²SCAN, with Bader's analysis of the density", "program": "our DFT code", "known_error": "In our tests on over 100 crystals, our DFT code's and VASP's mean charges of an element differed by 0.01 e in the median, and by about 0.3 e at most, in perchlorates, where our DFT code's match a calculation with all the electrons."}, "notes": ["Sites are numbered by element in the order of the structure's list, and are given only where an element's atoms differ by 0.05 e or more.", "A Bader charge is not an oxidation state: in a salt it's usually smaller, and in an alloy it also counts how the atoms share the space.", "Our own script averages the atoms' charges, and gives any maximum of the density on a bond between two like atoms of a non-metal or metalloid to those atoms.", "Electrons between the atoms, as in an electride, count as an atom's unless the density has a maximum there.", "The values leave out spin–orbit coupling."], "values": {"mean_charges_e": {"Hf": 0.96, "Ag": -0.71, "In": -0.49}, "charges_of_unlike_sites_e": {"Hf1": 0.65, "Hf2": 1.12, "In1": -0.66, "In2": -0.41}, "mean_basin_volumes_Å3": {"Hf": 17.8, "Ag": 20.3, "In": 22.6}}, "structure": {"cell": {"a": 4.397, "b": 4.452, "c": 16.538}, "sites": [["Hf", "2a", 0, 0, 0], ["Hf", "4j", 0.5, 0, 0.1319], ["Ag", "4i", 0, 0, 0.25], ["In", "2c", 0.5, 0.5, 0], ["In", "4j", 0.5, 0, 0.3655]], "relaxed_in": "r²SCAN", "starting_structure": "a calculated one from the Alexandria database"}, "ground_state": {"method": "r²SCAN", "program": "our DFT code", "energy_above_hull_meV_per_atom": 37, "magnetic_order": "none"}, "run_times": {"this_property": ["Our DFT code, r²SCAN single point with Bader charges (8 atoms, 512 k-points): 38 s on 4 vCPUs (AMD EPYC)."]}}